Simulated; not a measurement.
{"formula": "Y12Fe6Bi", "space_group": "Im-3", "property": "plasma frequency and Fermi velocity", "method": {"name": "r²SCAN", "program": "The DFT code and BoltzTraP2 26.3.1", "known_error": "In our tests on 28 metals, its plasma frequencies missed the measured ones by 13% in the median and were mostly too high, most of all in the magnets Fe and FeSn, at 1.7 and 2.6 times the measured."}, "notes": ["BoltzTraP2 interpolated the bands from 433 irreducible k-points. The sums over the Fermi surface are at 300 K, without spin–orbit coupling. The plasma frequency is Drude's, unscreened. All electrons are taken to have one mean free path λ, which isn't calculated. Correlations that make electrons heavier are left out.", "These are the figures of the magnetic order that is given, and can change much with that order.", "The remaining notes are on the crystal's structure and ground state.", "r²SCAN puts the magnetic metals Cr, Fe and Co too low in energy beside many of their compounds, so one that has been made can seem unstable, most of all where that element is among its competing phases.", "r²SCAN can give a metal moments that are too large, or that the real one lacks, and can choose the wrong order."], "values": {"plasma_frequency_eV": 1.6, "rms_fermi_velocity_1e5_m_per_s": 1.63, "resistivity_times_mean_free_path_1e-16_ohm_m2": 35.7, "spin_polarisation_of_current_percent": 49}, "structure": {"cell": {"a": 9.87}, "sites": [["Y", "24g", 0, 0.196, 0.2996], ["Fe", "12e", 0.1098, 0, 0.5], ["Bi", "2a", 0, 0, 0]], "relaxed_in": "r²SCAN", "starting_structure": "a calculated one from the Alexandria database"}, "ground_state": {"method": "r²SCAN", "program": "dft", "energy_above_hull_meV_per_atom": 98, "magnetic_order": "ferromagnetic"}, "notes_on_the_results": {"notes": ["The mean plasma frequency is 1.38 eV for the majority spin and 0.81 eV for the minority spin, which add in squares. In these sums the two spins have 0.42 and 0.51 states per eV and atom, with root-mean-square velocities of 2.08 and 1.12 × 10⁵ m/s. With one relaxation time, the current's spin polarisation is 49%, in favour of the majority spin."]}, "run_times": {"this_property": ["r²SCAN single point with band energies, 10 runs (19 atoms, 6×6×6 k-mesh, spin-polarised): from 26 s (bands at 18 k-points) to 3.0 min (bands at 320 k-points) on 16 vCPUs (AMD EPYC), summing to 13 min.", "BoltzTraP2, band interpolation and Boltzmann transport, 5 runs (19 atoms, 18 bands): from 3 s (35 irreducible k-points) to 8 s (433 irreducible k-points) on 4 vCPUs (Intel Xeon), summing to 23 s.", "Together these used 3.6 vCPU-hours."]}}